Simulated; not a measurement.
{"material": "amorphous Ti₀.₉Y₀.₁O₁.₁₉N₀.₅₁ on SiGe₃", "family": "amorphous insulators on silicon, germanium and other cubic channels", "design": {"channel": "SiGe3", "host": "Ti", "guest": "Y", "share": 0.1, "nitrogen": 0.3}, "what": "one periodic stack of amorphous Ti₀.₉Y₀.₁O₁.₁₉N₀.₅₁ and SiGe₃(001), with two interfaces", "formula": "Ti44Y5Ge64N29O68Si24", "method": "A stack is periodic, with two abrupt interfaces on SiGe₃(001), and has no native oxide, interlayer, hydrogen or fixed charge. The insulator has just enough extra anions to take the electrons of the faces' cut bonds. The channel is an unstrained, ordered cell of eight atoms, and not a random alloy. The insulator was melted and quenched between the faces by the learned potential PET-MAD, with every mass set to 25 u, under restraints that keep the channel whole, its back bonds free of anions, the anions apart and the film unpolarised. Then r²SCAN relaxed it for up to about eight steps at one k-point, with the channel's inner planes held, and lined up the two sides by the potentials at their atoms. The insulator's edges are medians over 6 cells of the glass alone, which PET-MAD quenched and r²SCAN relaxed. They are from PBE0 with 1/ε∞ of exact exchange, in one snapshot of PET-MAD's zero-point and 300 K vibrations. The channel's edges are HSE06's at r²SCAN's lattice, with the valence edge raised as spin–orbit coupling raises r²SCAN's. The code is our DFT code, but for the channel's lattice and spin–orbit shift and the glass's ε∞, which are VASP's.", "check_against_measurements": {"summary": "This method failed its check, against internal photoemission from one group on 12 channels and photoemission from seven groups on silicon. Between channels, a change in the insulator's conduction edge over the channel's valence edge was 0.68 eV off (root mean square), where 0.5 was allowed and predicting no change gives 0.70. A change of insulator was 0.69 eV off for electrons, against 0.64, and 0.87 for holes, against 0.92. Without silica, both were about twice as far off as predicting no change. Against internal photoemission, the conduction edges of insulators other than silica lay 0.5 eV too low on silicon, on average, and 0.5 eV too high on germanium. Barriers for holes were 0.7 eV too high on average, and Al₂O₃'s and HfO₂'s on silicon 0.9 to 2.3 eV too high. Nine of the alloy channels weren't compared, SiGe among them. The channel's gap, which the barrier for electrons subtracts, is unchecked, as are the density, the permittivity and the bonds.", "properties": {}}, "caveats": ["The potential feels no long-range field, and it sets where the ions near the interface end up, and so the interface's dipole. Melting eight pairs again in r²SCAN moved their mean barriers by up to 0.7 eV, and the standard errors leave that out.", "A stack has a gap if r²SCAN gives it over 0.3 eV at its one k-point. The others are averaged in, and the mean is unsound if they are the majority.", "By our own rule, a cell is partly crystallised if its cations' strongest Bragg peak is over half a perfect crystal's. Glassy ones have 0.15 to 0.4 of it, and some lie between.", "The hybrid's gaps of these glasses can miss those of real films by about 2 eV either way. Silica's is 9.9 eV against a measured 8.9 (Afanas'ev and Stesmans, 2000)."], "this_stack": {"electron_barrier_ev": 0.377, "hole_barrier_ev": 1.933, "r2scan_gap_at_one_k_point_ev": 0.992}, "mean_of_all_stacks": {"electron_barrier_ev": 0.331, "hole_barrier_ev": 1.98, "percent_with_a_gap": 70.0}, "partly_crystallised": false, "strongest_bragg_peak_of_the_cations": 0.2, "mean_atom_of_the_channel_faces": {"bonds_to_insulator_anions": 2.0, "bonds_to_insulator_cations": 0.312, "bonds_along_the_face": 0.0, "share_with_under_four_bonds": 0.0}, "largest_force_left_ev_angstrom": 0.12, "quench_ps": 13.8, "structure_from_learned_potential": {"lattice_angstrom": [[11.229, 0.0, 0.0], [0.0, 11.229, 0.0], [0.0, 0.0, 31.109]], "sites_fractional": [["Ge", 0.9785, 0.9697, 0.4522], ["Ge", 0.2693, 0.2711, 0.443], ["Ge", 0.0368, 0.5092, 0.4564], ["Ge", 0.2414, 0.7303, 0.4492], ["Ge", 0.5404, 0.0054, 0.4447], ["Ge", 0.7197, 0.2165, 0.468], ["Ge", 0.4835, 0.4758, 0.4505], ["Ge", 0.77, 0.7673, 0.4403], ["Ge", 0.3798, 0.1149, 0.4056], ["Ge", 0.3784, 0.6182, 0.4034], ["Ge", 0.8714, 0.131, 0.4129], ["Ge", 0.8837, 0.6084, 0.4086], ["Si", 0.1332, 0.3859, 0.4017], ["Si", 0.1281, 0.8739, 0.4067], ["Si", 0.6347, 0.3649, 0.4121], ["Si", 0.6413, 0.8803, 0.3954], ["Si", 0.2485, 0.9971, 0.3619], ["Si", 0.2522, 0.5039, 0.3582], ["Si", 0.7611, 0.0122, 0.3593], ["Si", 0.7492, 0.4924, 0.3645], ["Ge", 0.0008, 0.2521, 0.3639], ["Ge", 0.0022, 0.7465, 0.3627], ["Ge", 0.5048, 0.2511, 0.3631], ["Ge", 0.5025, 0.7518, 0.3603], ["Ge", 0.1264, 0.1236, 0.3158], ["Ge", 0.3736, 0.3764, 0.3158], ["Ge", 0.1264, 0.6236, 0.3158], ["Ge", 0.3736, 0.8764, 0.3158], ["Ge", 0.6264, 0.1236, 0.3158], ["Ge", 0.8736, 0.3764, 0.3158], ["Ge", 0.6264, 0.6236, 0.3158], ["Ge", 0.8736, 0.8764, 0.3158], ["Ge", 0.0014, 0.9986, 0.2697], ["Ge", 0.2486, 0.2514, 0.2697], ["Ge", 0.0014, 0.4986, 0.2697], ["Ge", 0.2486, 0.7514, 0.2697], ["Ge", 0.5014, 0.9986, 0.2697], ["Ge", 0.7486, 0.2514, 0.2697], ["Ge", 0.5014, 0.4986, 0.2697], ["Ge", 0.7486, 0.7514, 0.2697], ["Ge", 0.3736, 0.1236, 0.2246], ["Ge", 0.3736, 0.6236, 0.2246], ["Ge", 0.8736, 0.1236, 0.2246], ["Ge", 0.8736, 0.6236, 0.2246], ["Si", 0.1264, 0.3764, 0.2246], ["Si", 0.1264, 0.8764, 0.2246], ["Si", 0.6264, 0.3764, 0.2246], ["Si", 0.6264, 0.8764, 0.2246], ["Si", 0.2486, 0.9986, 0.1805], ["Si", 0.2486, 0.4986, 0.1805], ["Si", 0.7486, 0.9986, 0.1805], ["Si", 0.7486, 0.4986, 0.1805], ["Ge", 0.0014, 0.2514, 0.1805], ["Ge", 0.0014, 0.7514, 0.1805], ["Ge", 0.5014, 0.2514, 0.1805], ["Ge", 0.5014, 0.7514, 0.1805], ["Ge", 0.1264, 0.1236, 0.1354], ["Ge", 0.3736, 0.3764, 0.1354], ["Ge", 0.1264, 0.6236, 0.1354], ["Ge", 0.3736, 0.8764, 0.1354], ["Ge", 0.6264, 0.1236, 0.1354], ["Ge", 0.8736, 0.3764, 0.1354], ["Ge", 0.6264, 0.6236, 0.1354], ["Ge", 0.8736, 0.8764, 0.1354], ["Ge", 0.0008, 0.9983, 0.0875], ["Ge", 0.2472, 0.2508, 0.0862], ["Ge", 0.9951, 0.5006, 0.0879], ["Ge", 0.2501, 0.7545, 0.0897], ["Ge", 0.4929, 0.0067, 0.088], ["Ge", 0.7534, 0.2468, 0.0901], ["Ge", 0.5018, 0.5001, 0.0882], ["Ge", 0.7463, 0.7515, 0.086], ["Ge", 0.3723, 0.1295, 0.037], ["Ge", 0.3719, 0.6273, 0.044], ["Ge", 0.8642, 0.1124, 0.0424], ["Ge", 0.8694, 0.6208, 0.0388], ["Si", 0.1099, 0.3684, 0.043], ["Si", 0.1333, 0.8807, 0.0438], ["Si", 0.6354, 0.3768, 0.0472], ["Si", 0.6158, 0.8832, 0.0438], ["Si", 0.2576, 0.9871, 0.9933], ["Si", 0.2229, 0.5125, 0.0079], ["Si", 0.7182, 0.0121, 0.9969], ["Si", 0.7535, 0.4745, 0.9951], ["Ge", 0.957, 0.2626, 0.9966], ["Ge", 0.0292, 0.7353, 0.0009], ["Ge", 0.5434, 0.2385, 0.9983], ["Ge", 0.4725, 0.7851, 0.9956], ["O", 0.1496, 0.661, 0.7485], ["O", 0.293, 0.9061, 0.7266], ["N", 0.5547, 0.9683, 0.878], ["Ti", 0.9979, 0.5386, 0.8647], ["Ti", 0.2086, 0.6433, 0.531], ["O", 0.9859, 0.9045, 0.6626], ["O", 0.8909, 0.7675, 0.7889], ["N", 0.1286, 0.6336, 0.4762], ["O", 0.5682, 0.4848, 0.6921], ["Ti", 0.9834, 0.2708, 0.6324], ["O", 0.624, 0.1397, 0.5859], ["O", 0.0207, 0.4359, 0.5071], ["O", 0.9693, 0.3915, 0.6726], ["N", 0.6379, 0.1264, 0.9712], ["N", 0.6875, 0.3511, 0.8838], ["O", 0.9996, 0.2678, 0.7623], ["O", 0.1897, 0.0873, 0.7665], ["Ti", 0.6768, 0.0443, 0.9167], ["Ti", 0.265, 0.4313, 0.8479], ["O", 0.3065, 0.0372, 0.8423], ["Ti", 0.9428, 0.4236, 0.7837], ["Ti", 0.9376, 0.5447, 0.6836], ["O", 0.8679, 0.8644, 0.4697], ["O", 0.7048, 0.7743, 0.8736], ["O", 0.0382, 0.0103, 0.5036], ["O", 0.7577, 0.847, 0.7106], ["Ti", 0.4919, 0.232, 0.6101], ["O", 0.895, 0.0612, 0.7938], ["Y", 0.6425, 0.6459, 0.7256], ["Ti", 0.5444, 0.7904, 0.8839], ["Ti", 0.3051, 0.5917, 0.7401], ["Ti", 0.0345, 0.7881, 0.8977], ["O", 0.2553, 0.2901, 0.8151], ["Y", 0.6326, 0.9605, 0.5472], ["N", 0.3182, 0.559, 0.8143], ["Ti", 0.9262, 0.0616, 0.8509], ["Ti", 0.3015, 0.9729, 0.7862], ["O", 0.1102, 0.181, 0.6567], ["O", 0.305, 0.4417, 0.7242], ["O", 0.8015, 0.326, 0.6149], ["O", 0.8093, 0.3224, 0.8004], ["O", 0.1885, 0.0479, 0.9535], ["O", 0.7671, 0.271, 0.5197], ["Ti", 0.4318, 0.0911, 0.8727], ["Ti", 0.1247, 0.2113, 0.8009], ["Ti", 0.4025, 0.4177, 0.5295], ["O", 0.4995, 0.3404, 0.567], ["Ti", 0.9588, 0.0261, 0.5629], ["O", 0.9754, 0.9188, 0.8685], ["O", 0.0807, 0.6918, 0.8343], ["O", 0.022, 0.8963, 0.7469], ["O", 0.8605, 0.0596, 0.7134], ["Ti", 0.1172, 0.1611, 0.9152], ["N", 0.1346, 0.6166, 0.9825], ["O", 0.7202, 0.9209, 0.6282], ["Ti", 0.4364, 0.3835, 0.6906], ["Ti", 0.5264, 0.7145, 0.5067], ["O", 0.0418, 0.647, 0.6535], ["O", 0.514, 0.3515, 0.9575], ["O", 0.4578, 0.8922, 0.6381], ["Ti", 0.7969, 0.6882, 0.8292], ["Y", 0.1304, 0.005, 0.6999], ["O", 0.0473, 0.1703, 0.5588], ["O", 0.4294, 0.7455, 0.845], ["O", 0.9372, 0.4068, 0.8922], ["O", 0.5278, 0.782, 0.7001], ["N", 0.0628, 0.155, 0.8546], ["O", 0.575, 0.7681, 0.555], ["N", 0.4084, 0.4146, 0.884], ["Ti", 0.844, 0.2993, 0.9152], ["Ti", 0.4945, 0.5789, 0.8166], ["O", 0.2215, 0.8346, 0.8043], ["O", 0.4659, 0.6236, 0.7586], ["O", 0.6857, 0.5436, 0.9551], ["O", 0.1589, 0.2393, 0.4841], ["O", 0.2607, 0.2426, 0.5563], ["Ti", 0.8505, 0.9921, 0.6574], ["O", 0.164, 0.6944, 0.5845], ["O", 0.5699, 0.589, 0.8754], ["O", 0.5384, 0.178, 0.8402], ["Ti", 0.2301, 0.6119, 0.9313], ["N", 0.9766, 0.1988, 0.9422], ["O", 0.4602, 0.2615, 0.73], ["N", 0.3575, 0.1285, 0.6271], ["N", 0.5726, 0.2825, 0.658], ["O", 0.6658, 0.7085, 0.4765], ["O", 0.6645, 0.6507, 0.7976], ["O", 0.0721, 0.4319, 0.8172], ["Ti", 0.7682, 0.2041, 0.5745], ["N", 0.3122, 0.6547, 0.682], ["O", 0.4969, 0.8929, 0.485], ["Y", 0.211, 0.5368, 0.6289], ["Ti", 0.5819, 0.4544, 0.9086], ["Ti", 0.0736, 0.7667, 0.7793], ["Ti", 0.5996, 0.1948, 0.7157], ["Ti", 0.3584, 0.331, 0.9297], ["N", 0.6287, 0.0898, 0.4821], ["O", 0.5324, 0.7582, 0.9423], ["N", 0.0947, 0.3674, 0.6017], ["N", 0.8346, 0.3603, 0.9743], ["O", 0.7784, 0.5531, 0.6745], ["N", 0.8913, 0.112, 0.6174], ["N", 0.7554, 0.2886, 0.7105], ["O", 0.996, 0.8774, 0.5818], ["Ti", 0.8436, 0.9122, 0.7552], ["Ti", 0.3459, 0.9244, 0.5166], ["O", 0.8111, 0.0468, 0.5439], ["N", 0.1694, 0.5348, 0.8845], ["N", 0.9085, 0.6686, 0.8866], ["O", 0.2272, 0.9802, 0.5591], ["N", 0.4944, 0.543, 0.5056], ["Ti", 0.0815, 0.803, 0.6249], ["Ti", 0.2507, 0.7036, 0.8463], ["O", 0.3597, 0.8905, 0.9796], ["N", 0.7473, 0.9331, 0.9506], ["N", 0.6693, 0.1588, 0.7741], ["O", 0.3037, 0.471, 0.9658], ["N", 0.9757, 0.8031, 0.9521], ["O", 0.7135, 0.9194, 0.7939], ["Ti", 0.8301, 0.1964, 0.7558], ["Ti", 0.6035, 0.9013, 0.6704], ["Ti", 0.3543, 0.8111, 0.6821], ["O", 0.5907, 0.043, 0.6941], ["O", 0.9404, 0.536, 0.7414], ["Ti", 0.1307, 0.3593, 0.5428], ["O", 0.2008, 0.2973, 0.9136], ["O", 0.466, 0.9867, 0.7813], ["O", 0.4438, 0.9819, 0.5598], ["N", 0.3797, 0.3587, 0.4719], ["Ti", 0.7099, 0.3859, 0.6666], ["O", 0.5625, 0.4263, 0.806], ["Ti", 0.6505, 0.3052, 0.8245], ["Ti", 0.1739, 0.1111, 0.5223], ["Y", 0.784, 0.7318, 0.9381], ["O", 0.3997, 0.1673, 0.9213], ["Ti", 0.3366, 0.9781, 0.6084], ["N", 0.2172, 0.7585, 0.903], ["Ti", 0.2368, 0.2489, 0.62], ["O", 0.8697, 0.5387, 0.8214], ["N", 0.2199, 0.8847, 0.6445], ["N", 0.32, 0.7547, 0.5047], ["Ti", 0.6015, 0.0295, 0.8066], ["N", 0.2522, 0.489, 0.5489], ["O", 0.7963, 0.1279, 0.8838], ["O", 0.2805, 0.0315, 0.482], ["N", 0.3383, 0.3664, 0.639]]}, "structure_after_r2scan": {"lattice_angstrom": [[11.229, 0.0, 0.0], [0.0, 11.229, 0.0], [0.0, 0.0, 31.109]], "sites_fractional": [["Ge", 0.9745, 0.9689, 0.4511], ["Ge", 0.2654, 0.2742, 0.4431], ["Ge", 0.0332, 0.5129, 0.4556], ["Ge", 0.2369, 0.7314, 0.4488], ["Ge", 0.5347, 0.009, 0.4438], ["Ge", 0.7163, 0.2176, 0.4666], ["Ge", 0.4782, 0.4791, 0.4502], ["Ge", 0.7651, 0.7697, 0.4406], ["Ge", 0.3732, 0.116, 0.4065], ["Ge", 0.3758, 0.6215, 0.4035], ["Ge", 0.8698, 0.131, 0.4134], ["Ge", 0.8782, 0.6098, 0.4092], ["Si", 0.1309, 0.3882, 0.4019], ["Si", 0.1262, 0.8749, 0.4069], ["Si", 0.6303, 0.3672, 0.413], ["Si", 0.6384, 0.8833, 0.3957], ["Si", 0.2472, 0.9972, 0.3614], ["Si", 0.2517, 0.5039, 0.3579], ["Si", 0.7606, 0.0122, 0.359], ["Si", 0.7473, 0.4919, 0.3641], ["Ge", 1.0, 0.2521, 0.3636], ["Ge", 0.001, 0.7456, 0.3628], ["Ge", 0.5025, 0.2504, 0.3634], ["Ge", 0.5029, 0.7526, 0.3598], ["Ge", 0.1264, 0.1236, 0.3158], ["Ge", 0.3736, 0.3764, 0.3158], ["Ge", 0.1264, 0.6236, 0.3158], ["Ge", 0.3736, 0.8764, 0.3158], ["Ge", 0.6264, 0.1236, 0.3158], ["Ge", 0.8736, 0.3764, 0.3158], ["Ge", 0.6264, 0.6236, 0.3158], ["Ge", 0.8736, 0.8764, 0.3158], ["Ge", 0.0014, 0.9986, 0.2697], ["Ge", 0.2486, 0.2514, 0.2697], ["Ge", 0.0014, 0.4986, 0.2697], ["Ge", 0.2486, 0.7514, 0.2697], ["Ge", 0.5014, 0.9986, 0.2697], ["Ge", 0.7486, 0.2514, 0.2697], ["Ge", 0.5014, 0.4986, 0.2697], ["Ge", 0.7486, 0.7514, 0.2697], ["Ge", 0.3736, 0.1236, 0.2246], ["Ge", 0.3736, 0.6236, 0.2246], ["Ge", 0.8736, 0.1236, 0.2246], ["Ge", 0.8736, 0.6236, 0.2246], ["Si", 0.1264, 0.3764, 0.2246], ["Si", 0.1264, 0.8764, 0.2246], ["Si", 0.6264, 0.3764, 0.2246], ["Si", 0.6264, 0.8764, 0.2246], ["Si", 0.2486, 0.9986, 0.1805], ["Si", 0.2486, 0.4986, 0.1805], ["Si", 0.7486, 0.9986, 0.1805], ["Si", 0.7486, 0.4986, 0.1805], ["Ge", 0.0014, 0.2514, 0.1805], ["Ge", 0.0014, 0.7514, 0.1805], ["Ge", 0.5014, 0.2514, 0.1805], ["Ge", 0.5014, 0.7514, 0.1805], ["Ge", 0.1264, 0.1236, 0.1354], ["Ge", 0.3736, 0.3764, 0.1354], ["Ge", 0.1264, 0.6236, 0.1354], ["Ge", 0.3736, 0.8764, 0.1354], ["Ge", 0.6264, 0.1236, 0.1354], ["Ge", 0.8736, 0.3764, 0.1354], ["Ge", 0.6264, 0.6236, 0.1354], ["Ge", 0.8736, 0.8764, 0.1354], ["Ge", 0.003, 0.9963, 0.0885], ["Ge", 0.2478, 0.2492, 0.0868], ["Ge", 0.9954, 0.499, 0.0885], ["Ge", 0.2507, 0.7539, 0.0902], ["Ge", 0.4923, 0.0063, 0.0886], ["Ge", 0.7539, 0.2462, 0.0907], ["Ge", 0.5024, 0.499, 0.0892], ["Ge", 0.7469, 0.7499, 0.0869], ["Ge", 0.3706, 0.1273, 0.0365], ["Ge", 0.373, 0.6252, 0.0451], ["Ge", 0.8669, 0.1111, 0.0437], ["Ge", 0.8698, 0.6191, 0.039], ["Si", 0.1108, 0.3669, 0.0439], ["Si", 0.1322, 0.8772, 0.0438], ["Si", 0.6346, 0.3754, 0.0478], ["Si", 0.6156, 0.8805, 0.0454], ["Si", 0.2589, 0.9802, 0.9939], ["Si", 0.2235, 0.5121, 0.0102], ["Si", 0.72, 0.0097, 0.9997], ["Si", 0.7552, 0.4698, 0.9963], ["Ge", 0.9586, 0.2599, 0.9978], ["Ge", 0.0303, 0.7313, 0.0004], ["Ge", 0.5437, 0.2357, 0.9999], ["Ge", 0.4729, 0.7808, 0.9979], ["O", 0.1419, 0.662, 0.7511], ["O", 0.2783, 0.9104, 0.7279], ["N", 0.5408, 0.9563, 0.889], ["Ti", 0.9875, 0.5287, 0.8648], ["Ti", 0.2025, 0.6473, 0.5307], ["O", 0.978, 0.9066, 0.6634], ["O", 0.8807, 0.7668, 0.7916], ["N", 0.1231, 0.6375, 0.4761], ["O", 0.5569, 0.488, 0.6928], ["Ti", 0.9742, 0.2765, 0.6323], ["O", 0.6161, 0.1413, 0.585], ["O", 0.0161, 0.4391, 0.5064], ["O", 0.9633, 0.3999, 0.6718], ["N", 0.6409, 0.1242, 0.9737], ["N", 0.6804, 0.3465, 0.8855], ["O", 0.9843, 0.2658, 0.7607], ["O", 0.1755, 0.0951, 0.7688], ["Ti", 0.6725, 0.0373, 0.9201], ["Ti", 0.2561, 0.4299, 0.8497], ["O", 0.3006, 0.0323, 0.8454], ["Ti", 0.9315, 0.4204, 0.7828], ["Ti", 0.9276, 0.5507, 0.6841], ["O", 0.8647, 0.8653, 0.4698], ["O", 0.7001, 0.7731, 0.8749], ["O", 0.0301, 0.0148, 0.5028], ["O", 0.7481, 0.8404, 0.7124], ["Ti", 0.4842, 0.2342, 0.6082], ["O", 0.8786, 0.0602, 0.795], ["Y", 0.6304, 0.6491, 0.7265], ["Ti", 0.5402, 0.7839, 0.8874], ["Ti", 0.2961, 0.5964, 0.7394], ["Ti", 0.0314, 0.7793, 0.8958], ["O", 0.2514, 0.286, 0.8196], ["Y", 0.6232, 0.9651, 0.5438], ["N", 0.3113, 0.5625, 0.8185], ["Ti", 0.9185, 0.0572, 0.8511], ["Ti", 0.2869, 0.9831, 0.788], ["O", 0.0999, 0.1866, 0.6574], ["O", 0.2943, 0.4467, 0.7237], ["O", 0.7949, 0.3293, 0.6144], ["O", 0.7972, 0.3205, 0.7995], ["O", 0.1874, 0.0346, 0.9533], ["O", 0.7629, 0.2706, 0.519], ["Ti", 0.4303, 0.0803, 0.8754], ["Ti", 0.1121, 0.2239, 0.8038], ["Ti", 0.3964, 0.4238, 0.5289], ["O", 0.493, 0.3447, 0.5665], ["Ti", 0.9515, 0.028, 0.5617], ["O", 0.9755, 0.9145, 0.868], ["O", 0.0787, 0.6854, 0.8359], ["O", 0.0109, 0.8949, 0.7488], ["O", 0.8527, 0.0572, 0.7135], ["Ti", 0.1118, 0.1495, 0.9168], ["N", 0.1366, 0.6135, 0.983], ["O", 0.7151, 0.9182, 0.629], ["Ti", 0.4255, 0.3878, 0.6902], ["Ti", 0.5172, 0.7193, 0.5061], ["O", 0.0317, 0.6513, 0.6536], ["O", 0.513, 0.3492, 0.9587], ["O", 0.4483, 0.897, 0.6387], ["Ti", 0.7885, 0.6833, 0.8306], ["Y", 0.1168, 0.0094, 0.702], ["O", 0.0407, 0.1701, 0.5589], ["O", 0.4288, 0.7474, 0.8449], ["O", 0.9244, 0.3954, 0.8909], ["O", 0.5154, 0.7874, 0.7014], ["N", 0.0527, 0.1553, 0.8552], ["O", 0.5597, 0.7737, 0.5548], ["N", 0.3946, 0.4155, 0.8872], ["Ti", 0.8396, 0.2884, 0.9172], ["Ti", 0.4866, 0.5803, 0.8182], ["O", 0.2097, 0.8409, 0.8059], ["O", 0.4551, 0.6234, 0.76], ["O", 0.6879, 0.5364, 0.9556], ["O", 0.154, 0.2434, 0.4845], ["O", 0.2522, 0.2467, 0.5567], ["Ti", 0.8426, 0.9957, 0.6563], ["O", 0.1572, 0.6989, 0.5847], ["O", 0.5621, 0.5867, 0.8773], ["O", 0.5483, 0.1615, 0.843], ["Ti", 0.2243, 0.5921, 0.9304], ["N", 0.9723, 0.1887, 0.9441], ["O", 0.4473, 0.2625, 0.7275], ["N", 0.3505, 0.1328, 0.6271], ["N", 0.5634, 0.2895, 0.656], ["O", 0.6597, 0.7178, 0.4778], ["O", 0.6554, 0.6473, 0.7986], ["O", 0.0632, 0.4151, 0.8164], ["Ti", 0.7607, 0.2054, 0.5737], ["N", 0.3, 0.6618, 0.6824], ["O", 0.4893, 0.899, 0.4848], ["Y", 0.198, 0.541, 0.6286], ["Ti", 0.5791, 0.4525, 0.9109], ["Ti", 0.0639, 0.7661, 0.782], ["Ti", 0.5877, 0.1985, 0.7123], ["Ti", 0.3555, 0.3257, 0.9328], ["N", 0.6208, 0.0945, 0.4815], ["O", 0.5376, 0.7447, 0.9463], ["N", 0.0851, 0.3694, 0.6008], ["N", 0.8364, 0.356, 0.9757], ["O", 0.7681, 0.5553, 0.6752], ["N", 0.8821, 0.1164, 0.617], ["N", 0.7484, 0.2898, 0.7082], ["O", 0.9888, 0.8815, 0.582], ["Ti", 0.8326, 0.9087, 0.7561], ["Ti", 0.338, 0.9275, 0.5165], ["O", 0.8022, 0.0483, 0.5437], ["N", 0.1474, 0.5086, 0.8892], ["N", 0.9014, 0.6602, 0.8863], ["O", 0.2196, 0.9821, 0.5587], ["N", 0.4875, 0.5478, 0.5054], ["Ti", 0.0736, 0.8075, 0.6255], ["Ti", 0.2544, 0.7131, 0.8449], ["O", 0.3614, 0.8844, 0.9799], ["N", 0.7475, 0.9286, 0.9535], ["N", 0.6566, 0.1636, 0.7698], ["O", 0.3023, 0.4653, 0.9684], ["N", 0.9759, 0.794, 0.9506], ["O", 0.6995, 0.9189, 0.7935], ["Ti", 0.8216, 0.1958, 0.7533], ["Ti", 0.5943, 0.9011, 0.6697], ["Ti", 0.3426, 0.8188, 0.6831], ["O", 0.5865, 0.0452, 0.692], ["O", 0.9344, 0.5373, 0.7417], ["Ti", 0.1248, 0.3621, 0.5419], ["O", 0.198, 0.2799, 0.9231], ["O", 0.4499, 0.9973, 0.7797], ["O", 0.4358, 0.9861, 0.56], ["N", 0.3752, 0.3619, 0.4723], ["Ti", 0.7016, 0.3887, 0.6649], ["O", 0.5501, 0.4219, 0.8099], ["Ti", 0.6433, 0.3035, 0.8263], ["Ti", 0.1664, 0.1142, 0.5217], ["Y", 0.7818, 0.7272, 0.9395], ["O", 0.4047, 0.1651, 0.9221], ["Ti", 0.3282, 0.9822, 0.6083], ["N", 0.2162, 0.7419, 0.9025], ["Ti", 0.2272, 0.2525, 0.6205], ["O", 0.8607, 0.534, 0.8207], ["N", 0.2103, 0.892, 0.6447], ["N", 0.3145, 0.7578, 0.5044], ["Ti", 0.5924, 0.0373, 0.8004], ["N", 0.2447, 0.4926, 0.5487], ["O", 0.7929, 0.1209, 0.886], ["O", 0.2729, 0.0358, 0.4819], ["N", 0.3253, 0.3721, 0.6388]]}, "definitions": "The barrier for holes is the channel's valence edge less the insulator's, and that for electrons is the insulator's conduction edge less the channel's. By our own rule, the glass's valence edge passes over one filled level for every 20 anions, which in oxides usually puts it 0.2 to 0.7 eV under the highest, and with nitrogen can put it further. Its conduction edge passes over up to as many empty levels that are spread over fewer than ten atoms.", "run_times": ["r²SCAN and HSE06 on the channel's crystal in our DFT code (8 atoms): 227 s on 16 vCPUs (AMD EPYC).", "melt, quench and vibrations of the glass with PET-MAD, 6 runs (108 atoms): 2,085 to 2,229 s each on 4 vCPUs (AMD EPYC).", "r²SCAN relaxation of the glass in our DFT code, 6 runs (108 atoms): 221 to 739 s each on 16 vCPUs (Intel Xeon).", "levels of the glass in our DFT code, once with HSE06 and twice with dielectric-dependent PBE0, 6 runs (108 atoms): 300 to 381 s each on 16 vCPUs (AMD EPYC, Intel Xeon).", "melt and quench of the insulator on the channel with PET-MAD, 10 runs (234 atoms): 623 to 1,504 s each on 16 vCPUs (AMD EPYC, Intel Xeon).", "r²SCAN relaxation of the stack in our DFT code, 10 runs (234 atoms): 295 to 646 s each on 16 vCPUs (Intel Xeon)."]}